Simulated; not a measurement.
{"formula": "OsCl2F2", "space_group": "Cmmm", "property": "electric field gradients and quadrupole couplings", "method": {"name": "r²SCAN+rVV10", "program": "dft", "known_error": "These runs use the DFT code's usual PAW data, as the ground state did."}, "notes": ["The gradients are for atoms at rest. Vzz is the tensor's principal value of largest size. A coupling is the size of eQVzz/h, for the isotope's tabulated quadrupole moment Q (Stone, IAEA, INDC(NDS)-0833, 2021).", "Spin–orbit coupling is left out, which can move the gradients at and beside Os. In our tests it moved some heavy elements' by next to nothing, and Bi's in Bi₂Se₃ by over half.", "We haven't compared a gradient at Os with measurement, so the known error doesn't cover it.", "The gradients are those of the magnetic state, whose order, uneven filling of the orbitals or slight distortion can give a site a gradient or an asymmetry that the structure's symmetry forbids. Where it makes a site's atoms differ, the largest is given. An NQR line leaves out the hyperfine field of that order, which would split it.", "The gradient at Os depends on how its open d shell is filled, which spin–orbit coupling, left out here, can change. In our tests on four salts of Fe with nearly degenerate d orbitals, the splittings were mostly 1.6 to 3 times too large.", "The remaining notes are on the crystal's structure and ground state.", "Without a U, the gap in r²SCAN+rVV10 of a compound with moments on an open d shell can be several times too narrow.", "The magnetic orders were compared without spin–orbit coupling, which is strong on Os, and can change which is lowest.", "r²SCAN+rVV10 can choose the wrong magnetic order, or give one to a crystal that really has none."], "caution": "The crystal's structure or ground state is in some doubt; see the notes after the results.", "values": {"sites": {"Os": {"Vzz_1e21_V_per_m2": 5.32, "asymmetry": 0.74, "Vzz_axis": "along b", "isotope": "189Os", "quadrupole_coupling_size_MHz": 111, "highest_NQR_line_MHz": 60.1}, "Cl": {"Vzz_1e21_V_per_m2": -16.9, "asymmetry": 0.67, "isotope": "35Cl", "quadrupole_coupling_size_MHz": 33.5, "highest_NQR_line_MHz": 17.9}, "F": {"Vzz_1e21_V_per_m2": 11.8, "asymmetry": 0.05}}}, "structure": {"cell": {"a": 7.301, "b": 6.735, "c": 3.548}, "sites": [["Os", "2a", 0, 0, 0], ["Cl", "4j", 0, 0.2304, 0.5], ["F", "4g", 0.2583, 0, 0]], "relaxed_in": "r²SCAN+rVV10", "starting_structure": "a calculated one, made by putting other elements into a structure from the Materials Project or the Crystallography Open Database and relaxing it with the learned potential PET-OMat"}, "ground_state": {"method": "r²SCAN+rVV10", "program": "dft", "energy_above_hull_meV_per_atom": 0, "magnetic_order": "antiferromagnetic"}, "notes_on_the_results": {"notes": ["By Löwdin's projections in the DFT code, Os's d orbitals hold 6.13 electrons, and dxy + dx²−y² − (dxz + dyz)/2 − dz² is −0.42, with z along the axis of Vzz. These counts move charge from anions to cations, so they compare only between sites with like neighbours, and to about 0.03 electron. A positive imbalance makes Vzz more positive, but uneven p orbitals, which aren't counted, often outweigh it.", "The remaining notes are on the crystal's structure and ground state.", "The crystal's relaxation moved far from the starting structure.", "By the formula's charges, its Os has four 5d electrons, and in an octahedron spin–orbit coupling usually leaves such an ion with no moment (J = 0). So the real crystal may well have no moments on Os, and no order of them. In our tests K₂OsBr₆ and Ba₂YIrO₆ kept their moments even with the coupling, though both are really non-magnetic (Warzanowski et al., doi:10.1103/PhysRevB.108.125120, 2023; and Hammerath et al., arXiv:1707.06027, 2017)."]}, "run_times": {"this_property": ["r²SCAN+rVV10 single point with electric field gradients (10 atoms, 216 k-points, spin-polarised): 20 s on 4 vCPUs (Intel Xeon).", "r²SCAN+rVV10 single point (10 atoms, 216 k-points, spin-polarised): 10 s on 16 vCPUs (AMD EPYC).", "Together these used 4.0 vCPU-minutes."]}}